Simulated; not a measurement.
{"title": "Diffusion of Cu through Ni₂Al₃, by Ni vacancies", "series": ["Cu in intermetallic compounds, on a host atom's site", "Guests in Ni₂Al₃, on the Ni site"], "method": "Plane-wave PAW DFT in our DFT code, in a neutral periodic cell of the ideal crystal, of fixed size, at 0 K, with no zero-point energy or spin–orbit coupling. The learned potential PET-MAD-S 1.6 proposed starting structures, and gives none of the values. r²SCAN relaxed them with quicker settings: a 2×2×2 k-mesh, a smearing of 0.2 eV, coarser grids, larger cores for a host's late metals, and plane waves that fade out around 390 eV. r²SCAN's energies are single points at those structures, on a 6×6×6 mesh (interpolated from a coarser one) with that cutoff at 510 eV and a search for lower electronic and magnetic states, and are extrapolated from a smearing of 0.1 eV to none. PBEsol, RPBE and optB86b-vdW gave single points on the coarse mesh, with spin only where r²SCAN has moments and with those structures stretched to each one's own lattice, and take r²SCAN's correction for the mesh.", "search": "The potential found 26 forms and tried 72 paths between them. r²SCAN then made 16 relaxations, screened the saddles that could matter by single points, and made 6 climbing-image elastic bands, from bent starts. No saddle's vibrations were calculated. The search allows one vacancy, within 5.8 Å of the guest, and at most one host atom on a wrong site, so it leaves out clusters of vacancies. This is diffusion through the perfect lattice, while in a real film grain boundaries are often much faster.", "definitions": "The migration barrier is the highest saddle of the lowest path found on which the guest can travel without end, over the defect's lowest form. The pair has to travel as a whole, so the vacancy must also get round the guest, or leave it and come back. A binding energy is positive where the two attract. The activation energies are the highest saddle over the lone guest on its site, with and without the cost of making the vacancy, and hold at low temperature while few guests are paired. But where a vacancy costs less than the binding energy, most guests on these sites are paired in equilibrium, so the one with equilibrium vacancies counts from the pair, and equals the migration barrier. Clusters aren't allowed for. A guest that prefers another sort of site has to pay that difference too. A removed host atom goes to a reservoir at either of two limits. Each is where the host meets that pure element (face-centred cubic Ni; face-centred cubic Al) or, if that comes first, where the other element's vacancies cost nothing. Each method has its own limits, which are named as in r²SCAN. These are outer bounds, which ignore antisites, the host's other compounds and any that the guest would form. A relaxation volume is by how much the defect would swell the crystal at a fixed shape (which the bulk modulus also assumes), and directions are on the conventional cell's three axes.", "known_errors": "Against measurements, the main method's activation energies with equilibrium vacancies, taken at a pure element's chemical potential or midway between the two and not at these records' narrower limits, were 51% off on average (2.25 eV, and at worst 101% too high, for Mo in MoSi₂) for 10 cases in TiC, ZrC, NbC, NiAl, MoSi₂, TiSi₂, CoSi₂ and TiN, and 9 were too high. That misses our mark for the values. The other functionals erred alike. The cell's size and the search's limits explain a part. The rest, which wasn't tested, is probably that real samples are off stoichiometry, and diffuse by clusters of defects or along boundaries. So diffusion in a real film may be many decades faster. The barrier wasn't checked apart from the other terms. In tests, a final mesh 1.6 times as dense moved 9 barriers by 0.01 eV on average (0.4% of their size, and 0.03 eV at most), and 21 vacancies' formation energies by 0.03 eV on average (1.4% of their size, and 0.13 eV at most). Cells of twice the size moved 14 barriers by 0.09 eV on average (3.0% of their size, and 0.39 eV at most), and 12 vacancies' formation energies by 0.07 eV on average (2.3% of their size, and 0.29 eV at most). VASP in our DFT code's place moved 7 barriers by 0.01 eV on average (0.3% of their size, and 0.02 eV at most), and 4 vacancies' formation energies by 0.01 eV on average (0.3% of their size, and 0.02 eV at most). The search can miss a lower path or form. Of 53 routes that a test searched again, twice as hard and with other potentials, 4 ended with a saddle or a resting form over 0.1 eV lower, and 2 with one that much higher, by up to 23% of the barrier. Binding energies are less sure in proportion. The denser mesh moved 7 of them by 0.03 eV on average (9% of their size, and 0.06 eV at most), and the larger cells moved 10 by 0.04 eV (10%, and 0.14 eV at most).", "host": {"name": "Ni₂Al₃", "structure": "Ni₂Al₃ type", "space_group": "P-3m1 (164)", "r²SCAN lattice constants, Å": [4.005, 4.005, 4.869], "r²SCAN bulk modulus, GPa": 145, "supercell": "90 sites, at least 11.96 Å from their images", "formation energy, eV per atom": {"r²SCAN": -0.64, "PBEsol": -0.62, "RPBE": -0.6, "optB86b-vdW": -0.62}, "r²SCAN mean Bader charges, e": {"Ni": -2.75, "Al": 1.83}, "r²SCAN chemical potentials, in eV from the pure elements'": {"Ni-rich": {"Ni": 0.0, "Al": -1.06}, "Al-rich": {"Ni": -1.6, "Al": 0.0}}}, "values": {"migration barrier, eV": {"r²SCAN": 2.87, "PBEsol": 2.77, "RPBE": 2.55, "optB86b-vdW": 2.65}, "vacancy's formation energy, eV": {"against pure Ni": {"r²SCAN": 2.1, "PBEsol": 2.05, "RPBE": 1.93, "optB86b-vdW": 1.96}, "Ni-rich": {"r²SCAN": 2.1, "PBEsol": 2.05, "RPBE": 1.93, "optB86b-vdW": 1.96}, "Al-rich": {"r²SCAN": 0.5, "PBEsol": 0.5, "RPBE": 0.44, "optB86b-vdW": 0.42}}, "activation energy with equilibrium vacancies, eV": {"Ni-rich": {"r²SCAN": 4.92, "PBEsol": 4.77, "RPBE": 4.43, "optB86b-vdW": 4.57}, "Al-rich": {"r²SCAN": 3.32, "PBEsol": 3.22, "RPBE": 2.94, "optB86b-vdW": 3.02}}, "binding energy of the lowest pair, eV": {"r²SCAN": 0.05, "PBEsol": 0.05, "RPBE": 0.04, "optB86b-vdW": 0.05}, "activation energy at a fixed concentration of vacancies, eV": {"r²SCAN": 2.82, "PBEsol": 2.73, "RPBE": 2.5, "optB86b-vdW": 2.6}, "r²SCAN binding energy of a pair 5.77 Å apart, partly with the quicker settings, eV": -0.02, "the path's highest hop that moves the guest": {"in which": "the guest moves 2.91 Å", "its top over the lowest pair, eV": {"r²SCAN": 2.08, "PBEsol": 1.92, "RPBE": 1.75, "optB86b-vdW": 1.84}}, "directions": "That barrier is for travel within the (0 0 1) plane or any equivalent. A vacancy that goes further than 5.8 Å from the guest wasn't tried, and might open more directions at that barrier.", "migration barrier in all three dimensions (an upper bound), eV": {"r²SCAN": 2.88, "PBEsol": 2.79, "RPBE": 2.56, "optB86b-vdW": 2.66}, "agreement": "r²SCAN, PBEsol, RPBE and optB86b-vdW put the migration barrier from 2.55 to 2.87 eV, a spread of 11% of r²SCAN's value."}, "rates": {"about": "Each is log₁₀ of a rate in s⁻¹, as ν exp(−E/kT) with that functional's energy. ν is 5.5 THz, the frequency in a sine-shaped well of the limiting hop's r²SCAN height, length and mass. That leaves out the entropy and the number of equivalent hops, which can add two or more decades, and an error of 0.1 eV is 0.75 decades at 400 °C.", "one pair's passages over the highest saddle": {"100 °C": {"r²SCAN": -26.0, "PBEsol": -24.7, "RPBE": -21.7, "optB86b-vdW": -23.1}, "400 °C": {"r²SCAN": -8.7, "PBEsol": -8.0, "RPBE": -6.3, "optB86b-vdW": -7.1}, "800 °C": {"r²SCAN": -0.7, "PBEsol": -0.3, "RPBE": 0.8, "optB86b-vdW": 0.3}}}, "the lowest form, in r²SCAN": {"form": "The guest is on a site of Ni, 0.02 Å from its centre. Empty site: Ni (4.8 Å from the guest).", "guest's nearest atoms' distances, Å": {"Al": [2.47, 2.48, 2.48, 2.48, 2.54, 2.55, 2.55, 2.55], "Ni": [2.71, 2.71, 2.71]}, "guest's Bader charge, e": -2.01, "guest's Bader volume, Å³": 21.4, "guest's moment, μB": 0.0, "relaxation volume, Å³": 0.2, "atoms around the guest (x y z from it, Å)": "Al 0.00 0.00 -2.47; Al 2.03 1.17 -0.79; Al -2.03 1.17 -0.79; Al 0.00 -2.35 -0.79; Al 0.00 0.00 2.54; Al 0.00 2.35 1.00; Al -2.04 -1.18 1.00; Al 2.04 -1.18 1.00; Ni -1.99 -1.15 -1.43; Ni 0.00 2.30 -1.44; Ni 1.99 -1.15 -1.44"}, "the highest saddle, in r²SCAN": {"on a hop in which": "an atom of Ni moves 2.77 Å", "that atom's nearest atoms' distances, Å": {"Al": [2.21, 2.21, 2.27, 2.28]}, "guest's nearest atoms' distances, Å": {"Al": [2.4, 2.44, 2.46, 2.48, 2.48, 2.54, 2.61, 2.61], "Ni": [2.67, 2.7, 2.7]}, "guest's Bader charge, e": -2.17, "guest's Bader volume, Å³": 21.7, "guest's moment, μB": 0.0, "relaxation volume, Å³": 7.0, "atoms around the guest (x y z from it, Å)": "Al 0.00 -0.19 2.40; Al 0.00 -0.01 -2.44; Al 0.00 -2.34 -0.74; Al -2.05 1.17 -0.76; Al 2.05 1.17 -0.76; Al 0.00 2.30 1.08; Al -2.09 -1.19 1.02; Al 2.09 -1.19 1.02; Ni 0.00 2.29 -1.38; Ni -2.00 -1.15 -1.40; Ni 2.00 -1.15 -1.40"}, "path": {"about": "Energies here are r²SCAN's with the quicker settings, over form A, which is the lowest with the final ones. These hops can be repeated without end, and each round advances the guest by 2.0 Å along [0 1 0] on average.", "forms": {"A": {"energy, eV": 0.0, "form": "The guest is on a site of Ni, 0.02 Å from its centre. Empty site: Ni (4.8 Å from the guest)."}, "B": {"energy, eV": 0.07, "form": "The guest is on a site of Ni, 0.02 Å from its centre. Empty site: Ni (4.1 Å from the guest)."}, "C": {"energy, eV": 0.87, "form": "The guest lies off the sites, 2.38 Å from the nearest. Empty sites: Ni (2.9 Å from the guest), Ni (2.9 Å from the guest)."}}, "hops": [{"from": "A", "to": "B", "in which": "an atom of Ni moves 2.77 Å", "top, eV": 2.85}, {"from": "B", "to": "C", "in which": "the guest moves 2.91 Å", "top, eV": 2.06}, {"from": "C", "to": "B", "in which": "the guest moves 2.91 Å", "top, eV": 2.06}, {"from": "B", "to": "A", "in which": "an atom of Ni moves 2.77 Å", "top, eV": 2.85}]}, "run_times": ["r²SCAN relaxation of the perfect supercell, in our DFT code (90 atoms): 26 s on 16 vCPUs (AMD EPYC).", "r²SCAN single points at the full cutoff, on the fine mesh with a search for lower electronic states, and on the coarse mesh, in our DFT code, 10 runs (89 to 90 atoms): 25 to 30 s each on one H100.", "single points in PBEsol, RPBE, optB86b-vdW, in our DFT code, 4 runs (89 to 90 atoms): 9 to 31 s each on one H100.", "relaxations of a reference crystal or molecule in each functional, in our DFT code, 8 runs (1 to 5 atoms): 6 to 34 s each on 8 vCPUs (AMD EPYC, Intel Xeon).", "a search for forms and paths with the learned potential PET-MAD-S 1.6, which only proposes structures (89 atoms): 878 s on 8 vCPUs (Intel Xeon).", "a stretch of the search for the lowest path, which is many r²SCAN relaxations and elastic bands, in our DFT code (89 atoms): 94 s on one H100.", "a search for single sites' forms with the learned potential PET-MAD-S 1.6, which only proposes structures, 2 runs (89 to 90 atoms): 76 to 301 s each on 4 vCPUs (AMD EPYC).", "r²SCAN relaxations of one site, in our DFT code, 2 runs (89 to 90 atoms): 32 to 50 s each on 8 vCPUs (AMD EPYC)."]}